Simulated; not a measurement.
{"material": "amorphous Si₇₆B₂₄ oxynitride with 40% N", "nominal_atomic_percent": {"B": 9.35, "N": 24.42, "O": 36.62, "Si": 29.61}, "how_its_cells_were_made": "The learned potential PET-MAD-S 1.6 cooled 6 melts of about 100 atoms (starting temperature 4000 to 4500 K) at 110 to 120 K/ps, with its pressure corrected to DFT's, to 45% of their starting temperature, and then to 300 K in a few ps. VASP, in r²SCAN+rVV10 without spin, then relaxed each glass's atoms and volume at 0 K. Springs kept the hot anions from pairing. So fast a quench leaves more disorder than a real glass has, and the composition may really crystallise or unmix.", "caution": "Some of these results are doubtful; see the notes after them.", "cells": 6, "density": {"method": "The volume that VASP's r²SCAN+rVV10 gave after the learned potential's quench.", "known_error": "It was 4% from the measured density (root mean square) in 45 oxide glasses and dense films.", "g_per_cm3": 2.38}, "thermal_conductivity": {"method": "Calculated by the harmonic theory of Allen and Feldman, in r²SCAN+rVV10 without spin, by our plane-wave PAW DFT code. That relaxed each cell's atoms again at its volume, to 0.003 eV/Å, and found its force constants by perturbation theory, at 500 eV and Γ. They were interpolated to 4×4×4 wavevectors, with the long-ranged forces of the Born charges. A mode's diffusivity sums its couplings to the others by the heat flux, and we gave that sum's delta function a Gaussian's standard deviation of 1.7 to 1.9 meV, which is four spacings of the lower half of the modes. The modes have Bose–Einstein statistics, and the structure is frozen at every temperature. Anharmonicity, the long free paths of sound waves, any electrons' heat and a film's interfaces are left out.", "known_error": "It usually reads low, and it failed its check on films. For about 55 bulk oxide glasses at room temperature, it gave a median 0.8 of the measured value, and 0.65 to 1.1 for eight in ten. About a quarter of those were measured as diffusivities, which we multiplied by our own heat capacities. For 19 oxide and nitride films the median was 0.8 too, but that range was 0.5 to 1.6, and it predicted the changes between one laboratory's films no better than assuming none. In–Zn and In–Ga–Zn oxides read 0.45 to 0.75, and no oxide of Hf or Zr could be checked. Other temperatures are nearly unchecked, and the cold values can be much lower still, as Si₃N₄'s was at 100 K.", "numerical_tests": "In tests on three to fourteen oxide cells each, other k-points, a higher cutoff or HSE06 moved the value at 300 K by under 2%. Twice the atoms moved Al₂O₃'s by 2%, and SiO₂'s by −1 ± 8%. VASP's force constants, with our own sum, agreed within 3% in two cells.", "cautions": ["Some of these results are doubtful; see the notes after them."], "at_300_k_w_per_m_k": 0.926, "its_standard_error_over_the_cells": 0.01, "by_cell_at_300_k_w_per_m_k": {"1": 0.913, "2": 0.916, "3": 0.918, "4": 0.885, "5": 0.947, "6": 0.975}, "thermal_diffusivity_at_300_k_mm2_per_s": 0.527, "by_temperature_w_per_m_k": {"100 K": 0.393, "150 K": 0.585, "200 K": 0.73, "250 K": 0.841, "300 K": 0.926, "400 K": 1.05, "500 K": 1.12, "600 K": 1.17}, "notes_on_the_results": {"cautions": ["In cell 4, some interpolated modes away from Γ are imaginary, and are left out."]}}, "minimum_thermal_conductivity": {"method": "Cahill and Pohl's formula, for comparison, with the speeds of sound from Voigt's averages of VASP's r²SCAN+rVV10 elastic constants. For those a learned potential proposed how the ions follow a strain.", "known_error": "For about 75 oxides and nitrides, the value at 300 K was a median 1.0 times the measured one, and 0.7 to 1.6 for eight in ten. Such cells' Young's moduli average about a fifth under the measured ones, so the speeds are probably a tenth low.", "longitudinal_and_transverse_speeds_km_per_s": [7.37, 4.19], "at_300_k_w_per_m_k": 1.3, "at_high_temperature_w_per_m_k": 1.6}, "thermodynamics": {"method": "Our harmonic sums over the same r²SCAN+rVV10 modes of our DFT code, at constant volume.", "known_error": "They weren't checked against measurements. They leave out anharmonicity, expansion, the glass transition and the configurational entropy.", "heat_capacity_j_per_g_k": {"100 K": 0.223, "150 K": 0.376, "200 K": 0.514, "250 K": 0.635, "300 K": 0.739, "400 K": 0.9, "500 K": 1.01, "600 K": 1.09}, "vibrational_entropy_at_300_k_j_per_k_and_mole_of_atoms": 11.7, "zero_point_energy_mev_per_atom": 114.0}, "vibrations": {"method": "Our sums over the same harmonic r²SCAN+rVV10 modes and Allen–Feldman diffusivities of our DFT code, with the cells pooled. A participation ratio is 1 where all atoms share a mode's energy equally.", "known_error": "They weren't checked against measurements. In four cells of various glasses, VASP's wavenumbers agreed within about 5 cm⁻¹ (root mean square). So small a cell describes the lowest band poorly, and overstates a localised mode's participation ratio.", "columns": ["per cent of the modes", "their mean diffusivity in mm²/s", "per cent of the conductivity at 300 K", "their mean participation ratio at Γ", "per cent of the infrared intensity at Γ, by the Born charges of every cell"], "by_wavenumber_per_cm": {"0 to 100": [3.3, 1.101, 12.2, 0.35, 0.0], "100 to 200": [9.5, 0.759, 23.7, 0.46, 0.2], "200 to 300": [11.0, 0.625, 21.0, 0.45, 0.7], "300 to 400": [12.1, 0.522, 17.3, 0.48, 2.9], "400 to 500": [10.8, 0.41, 10.6, 0.45, 5.2], "500 to 600": [6.8, 0.338, 4.6, 0.39, 3.2], "600 to 700": [7.4, 0.327, 4.0, 0.3, 4.2], "700 to 800": [7.4, 0.287, 2.7, 0.33, 6.9], "800 to 900": [7.2, 0.208, 1.5, 0.28, 12.7], "900 to 1000": [6.5, 0.167, 0.8, 0.19, 15.9], "1000 to 1100": [6.8, 0.212, 0.8, 0.18, 20.1], "1100 to 1200": [5.1, 0.238, 0.5, 0.16, 11.1], "1200 to 1300": [2.9, 0.194, 0.2, 0.09, 5.2], "1300 to 1400": [1.7, 0.162, 0.1, 0.07, 5.0], "1400 to 1500": [1.0, 0.113, 0.0, 0.04, 3.4], "1500 to 1600": [0.1, 0.013, 0.0, 0.02, 0.2], "1800 to 1900": [0.2, 0.034, 0.0, 0.02, 1.5], "1900 to 2000": [0.3, 0.038, 0.0, 0.02, 1.4]}}, "dielectric_response": {"method": "Perturbation theory in r²SCAN+rVV10 by our DFT code, on a shifted 2×2×2 mesh, with the ions' part from the harmonic modes at Γ. One soft mode can dominate that part in a cell, so these are medians over every cell.", "known_error": "These weren't themselves checked against measurements. In 356 oxide cells both constants were a median 2% above those of a method in VASP, whose static constant erred by about 25% against measured oxides. That one was 1.6 to 1.8 times too high for five of nine films with much La or Zr, and only 0.4 to 0.6 of the four highest measured constants, those of Nb₂O₅, SrTa₂O₆, LaLuO₃ and a bismuth borate.", "electronic_dielectric_constant": 2.73, "static_dielectric_constant": 5.03, "mean_born_charges_e": {"B": 2.12, "N": -2.04, "O": -1.73, "Si": 3.19}}, "notes_on_the_results": {"caution": ["In these cells, as last relaxed in r²SCAN+rVV10 by our DFT code, boron has only two neighbours within 2 Å at 9 of 56 sites. The learned potential's fast quench often leaves such atoms, which a real glass needn't have. In r²SCAN+rVV10, cells with them typically have a harmonic mode at 1,800 to 2,100 cm⁻¹, which cells without them lack."]}, "run_times": ["r²SCAN+rVV10 relaxation, perturbation theory with a field and Allen–Feldman sums in our DFT code, 6 runs (95 to 105 atoms): 321 to 407 s each on 16 vCPUs (AMD EPYC)."]}